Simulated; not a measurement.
{"formula": "ScAsS3", "space_group": "Pnma", "property": "quasiparticle band gap", "method": {"name": "G₀W₀ from r²SCAN, without phonons or spin–orbit coupling, but for the values that name the coupling", "program": "dft", "known_error": "In our tests on 44 semiconductors without heavy atoms, none an oxide, G₀W₀ from r²SCAN missed the measured band gap by 0.15 eV on average, and was more often too wide."}, "notes": ["For the gap with spin–orbit coupling, each band edge is moved as the coupling moves it in r²SCAN.", "The DFT code gives the quasiparticle levels, and our own scripts extrapolate them in plane waves and k-points and interpolate them onto a denser mesh of k-points.", "Coordinates of k are in the reciprocal axes of the conventional cell."], "caution": "Some of these results are doubtful; see the notes after them.", "structure": {"cell": {"a": 9.532, "b": 3.614, "c": 12.889}, "sites": [["Sc", "4c", 0.1503, 0.25, 0.0364], ["As", "4c", 0.0607, 0.25, 0.639], ["S", "4c", 0.1624, 0.25, 0.478], ["S", "4c", 0.304, 0.25, 0.2062], ["S", "4c", 0.4926, 0.25, 0.6183]], "relaxed_in": "r²SCAN+rVV10", "starting_structure": "a calculated one from the Alexandria database"}, "values": {"band_gap_eV": 1.8, "gap_type": "indirect, but nearly direct", "valence_top_at": "zone-boundary point k = (0, 0, 0.5)", "conduction_bottom_at": "Γ", "least_direct_gap_eV": 1.85, "least_direct_gap_at": "Γ", "numerical_error_eV": 0.06, "quasiparticle_weight_at_valence_top": 0.75, "quasiparticle_weight_at_conduction_bottom": 0.77, "gap_between_the_same_states_in_r²SCAN_eV": 1.06, "gap_between_the_same_states_with_bare_exchange_eV": 7.0, "band_gap_with_spin_orbit_eV": 1.79, "least_direct_gap_with_spin_orbit_eV": 1.84}, "ground_state": {"method": "r²SCAN+rVV10", "program": "dft", "energy_above_hull_meV_per_atom": 48, "band_gap_eV": 1.04, "magnetic_order": "none"}, "notes_on_the_results": {"notes": ["G₀W₀ starts from r²SCAN without rVV10, whose gap on this structure is 1.06 eV.", "At their nearest, the two edges' k-points lie 0.24 Å⁻¹ apart.", "Other k-points, in another valley or along a flat band, lie so near an edge in energy that whether the gap is direct is too close to tell. Taken at face value, the conduction band is 0.05 eV higher at the zone-boundary point k = (0.5, 0, 0) than at Γ.", "On 12 k-points, with the screening and the empty bands cut off at 100 eV, G₀W₀'s gap is an unconverged 1.73 eV. Extrapolating the mesh, from 6 and 12 points, changes that by −0.01 eV. Extrapolating the basis, by runs with harder PAW files and cutoffs of up to 260 eV on a coarser mesh, and by a remainder that is fitted to higher cutoffs in small cells, changes it by +0.08 eV. An edge lies between the mesh's points, where the correction is interpolated. The numerical error is about ±0.06 eV, mostly from the basis.", "Spin–orbit coupling changes r²SCAN's gap by under 0.02 eV."]}, "run_times": {"this_property": ["G₀W₀@r²SCAN quasiparticle energies with their ground state, 3 runs (20 atoms): from 19 s (3 k-points, 1,096 bands, 100 eV screening cutoff) to 80 s (3 k-points, 1,173 bands, 105 eV screening cutoff) on 4 vCPUs (Intel Xeon), summing to 2.7 min.", "G₀W₀@r²SCAN quasiparticle energies with their ground state, 2 runs (20 atoms): 60 s (3 k-points, 2,225 bands, 165 eV screening cutoff) and 75 s (12 k-points, 1,096 bands, 100 eV screening cutoff) on 16 vCPUs (Intel Xeon).", "G₀W₀@r²SCAN quasiparticle energies with their ground state (20 atoms, 3 k-points, 4,315 bands, 260 eV screening cutoff): 2.0 min on 60 vCPUs (Intel Xeon).", "r²SCAN+rVV10 single point with band energies, 2 runs (20 atoms, 20 k-points): 10 s (bands at 3 k-points) and 18 s (bands at 5 k-points) on 4 vCPUs (Intel Xeon).", "r²SCAN single point, 2 runs (20 atoms): 14 s (20 k-points) and 29 s (84 k-points) on 4 vCPUs (AMD EPYC).", "r²SCAN single point with band energies (20 atoms, 20 k-points, bands at 66 k-points): 11 s on 16 vCPUs (AMD EPYC).", "r²SCAN single point with band energies, 5 runs (20 atoms, 20 k-points): from 13 s (bands at 5 k-points) to 19 s (bands at 14 k-points) on 4 vCPUs, summing to 81 s.", "r²SCAN+SOC single point with band energies (20 atoms, 20 k-points, with a search for the band edges over many further k-points): 19 s on 16 vCPUs (Intel Xeon).", "Together these used 3.1 vCPU-hours."]}}